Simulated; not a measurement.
{"formula": "Nb3FeN", "space_group": "Cmcm", "property": "altermagnetism and spin splitting", "method": {"name": "r²SCAN", "program": "dft", "known_error": "Its classing of a given order agreed with a second analysis for all 137 antiferromagnets in our tests, so it is as sure as the calculated order and structure."}, "notes": ["The remaining notes are on the crystal's structure and ground state.", "r²SCAN can give a metal moments that are too large, or that the real one lacks, and can choose the wrong order."], "structure": {"cell": {"a": 3.154, "b": 10.672, "c": 8.329}, "sites": [["Nb", "4c", 0, 0.0573, 0.25], ["Nb", "8f", 0, 0.3646, 0.0539], ["Fe", "4c", 0, 0.7437, 0.25], ["N", "4a", 0, 0, 0]], "relaxed_in": "r²SCAN", "starting_structure": "a calculated one from the Alexandria database"}, "values": {"is_altermagnet": false, "largest_spin_moment_within_a_sphere_μB": 2.05}, "ground_state": {"method": "r²SCAN", "program": "dft", "energy_above_hull_meV_per_atom": 78, "magnetic_order": "antiferromagnetic"}, "notes_on_the_results": {"notes": ["In the calculated order, spins are parallel out to 4.46 Å, and opposed in all of the Fe–Fe pairs at 5.56 Å and in none at 6.31 Å. The real crystal's pattern can be another.", "It isn't an altermagnet, since a translation takes one spin's atoms to the other's, which makes the two spins' bands the same at every k-point. None of the orders that were searched is one."]}}